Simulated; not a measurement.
{"formula": "Cu2CdSnSe2S2", "space_group": "Fmm2", "property": "Raman spectrum", "method": {"name": "harmonic modes at Γ, from force constants, Born charges and Raman tensors by perturbation theory in r²SCAN, with Placzek's formula for a powder's areas at 532 nm and 300 K, off resonance", "program": "The DFT code, with our own scripts for the modes, their symmetries and their areas", "known_error": "In our tests on 40 insulators, half of 110 measured Raman lines were met within 1.4%, and nine in ten within 7%."}, "notes": ["Strongest means of largest area. Widths aren't calculated, and a narrow line may stand taller.", "Only a few kinds of bond are examined in naming a mode's motion, so it may also stretch others.", "The values leave out spin–orbit coupling.", "The remaining notes are on the crystal's structure and ground state.", "r²SCAN puts Cu's and Ag's filled d levels too high, so such a compound's gap is typically 0.6 to 1.1 eV too narrow, and can close."], "caution": "Some of these results are doubtful; see the notes after them.", "structure": {"cell": {"a": 8.08, "b": 8.071, "c": 11.194}, "sites": [["Cu", "8b", 0.25, 0.25, 0], ["Cd", "4a", 0, 0, 0.2282], ["Sn", "4a", 0, 0, 0.7345], ["Se", "8d", 0.2464, 0, 0.8776], ["S", "8c", 0, 0.2393, 0.5976]], "relaxed_in": "r²SCAN", "starting_structure": "a calculated one from the Open Quantum Materials Database"}, "values": {"lines_allowed_by_symmetry": 21, "strongest_line_cm-1": null, "strongest_line_percent_of_area": null, "strongest_line_efficiency_1e-9_per_cm_per_sr": null, "total_efficiency_1e-9_per_cm_per_sr": null, "lines": [{"frequency_cm-1": 52, "symmetry": "B2", "area_percent_of_strongest": null, "kinetic_energy_and_motion": "Cd 37%, Cu 30%, Se 18%"}, {"frequency_cm-1": 55, "symmetry": "B1", "area_percent_of_strongest": null, "kinetic_energy_and_motion": "Cu 44%, Cd 32%"}, {"frequency_cm-1": 66, "symmetry": "A2", "area_percent_of_strongest": null, "kinetic_energy_and_motion": "Cu 83%"}, {"frequency_cm-1": 69, "symmetry": "A1", "area_percent_of_strongest": null, "kinetic_energy_and_motion": "Cd 52%, Sn 29%"}, {"frequency_cm-1": 82, "symmetry": "B1", "area_percent_of_strongest": null, "kinetic_energy_and_motion": "Cu 38%, Sn 29%, Se 26%"}, {"frequency_cm-1": 90, "symmetry": "B2", "area_percent_of_strongest": null, "kinetic_energy_and_motion": "Cu 36%, Sn 35%, Cd 16%"}, {"frequency_cm-1": 133, "symmetry": "A1", "area_percent_of_strongest": null, "kinetic_energy_and_motion": "Cu 77%"}, {"frequency_cm-1": 133, "symmetry": "B1", "area_percent_of_strongest": null, "kinetic_energy_and_motion": "Cu 63%, Cd 23%; stretches Cu–Se"}, {"frequency_cm-1": 144, "symmetry": "B2", "area_percent_of_strongest": null, "kinetic_energy_and_motion": "Cu 64%, Cd 17%, Sn 17%"}, {"frequency_cm-1": 165, "symmetry": "B2", "area_percent_of_strongest": null, "kinetic_energy_and_motion": "Se 52%, Cu 45%; stretches Cu–Se"}, {"frequency_cm-1": 173, "symmetry": "A2", "area_percent_of_strongest": null, "kinetic_energy_and_motion": "Se 86%; stretches Cu–Se"}, {"frequency_cm-1": 177, "symmetry": "B1", "area_percent_of_strongest": null, "kinetic_energy_and_motion": "Se 68%, Cd 20%"}, {"frequency_cm-1": 187, "symmetry": "A1", "area_percent_of_strongest": null, "kinetic_energy_and_motion": "Se 77%, Cd 19%"}, {"frequency_cm-1": 214, "symmetry": "A1", "area_percent_of_strongest": null, "kinetic_energy_and_motion": "Se 67%, Sn 24%"}, {"frequency_cm-1": 223, "symmetry": "B1", "area_percent_of_strongest": null, "kinetic_energy_and_motion": "Se 50%, Sn 39%"}, {"frequency_cm-1": 248, "symmetry": "B1", "area_percent_of_strongest": null, "kinetic_energy_and_motion": "S 67%, Cu 20%; stretches Cu–S"}, {"frequency_cm-1": 251, "symmetry": "B2", "area_percent_of_strongest": null, "kinetic_energy_and_motion": "S 84%"}, {"frequency_cm-1": 263, "symmetry": "A1", "area_percent_of_strongest": null, "kinetic_energy_and_motion": "S 89%"}, {"frequency_cm-1": 278, "symmetry": "A2", "area_percent_of_strongest": null, "kinetic_energy_and_motion": "S 96%; stretches Cu–S"}, {"frequency_cm-1": 310, "symmetry": "B2", "area_percent_of_strongest": null, "kinetic_energy_and_motion": "S 83%, Sn 16%"}, {"frequency_cm-1": 314, "symmetry": "A1", "area_percent_of_strongest": null, "kinetic_energy_and_motion": "S 86%"}], "optical_modes_by_where_symmetry_allows_them": {"Raman": "3A2", "Raman and infrared": "6A1 + 6B1 + 6B2"}, "mean_electronic_permittivity": null}, "ground_state": {"method": "r²SCAN", "program": "dft", "energy_above_hull_meV_per_atom": 20, "magnetic_order": "none"}, "notes_on_the_results": {"notes": ["In r²SCAN the crystal has almost no gap, so any laser would be in resonance.", "In r²SCAN the least direct gap is only 0.19 eV, under our limit of 0.3 eV, below which the response to a field may not be converged.", "In r²SCAN the least direct gap is only 0.19 eV, under our limit of 0.7 eV, below which a response of third order depends strongly on the gap, and may not be converged. So the lines' areas, the permittivity and any longitudinal frequency are unsettled, and nothing that rests on them counts as a value.", "By the unsettled areas, the line of largest area, at 214 cm⁻¹ and of symmetry A1, has an efficiency of 143829 × 10⁻⁹ per cm and steradian, and 33% of the area of all the transverse lines. Together, they have 429628 × 10⁻⁹ per cm and steradian.", "In the vibration at 214 cm⁻¹, with the largest move of an atom taken as 0.1 Å, the first-order changes of length include +0.02 Å for Cu–S (2.30 Å long), +0.03 Å for Cu–Se (2.44 Å long), −0.14 Å for Sn–Se (2.56 Å long) and +0.03 Å for Cd–S (2.56 Å long).", "With a least direct gap of only 0.19 eV in r²SCAN, the Raman strengths are rough, and in our test a gap of 1.2 eV gave ZnO the wrong strongest line. They grow fast as a gap narrows, so any error in the gap shows in them, and a laser of 2.33 eV that is near the real gap, or above it, gives other strengths, by resonance.", "Polar modes are given at their transverse frequencies, with only the Raman area that is scattered within about 15 cm⁻¹ of those. Their longitudinal and oblique waves scatter at other frequencies, up to 323 cm⁻¹, and are left out of the lines, the total and the shares.", "A separate calculation of its harmonic spectrum, by frozen waves, found no imaginary mode at its own wavevectors."]}, "run_times": {"this_property": ["r²SCAN DFPT Γ-point phonons with their ground state, 2 runs (8 atoms): 48 s (200 k-points) and 2.2 min (864 k-points) on 16 vCPUs (AMD EPYC).", "r²SCAN DFPT Γ-point phonons, permittivity and Born charges with their ground state (8 atoms, 200 k-points, 10×10×10 k-mesh for the density and further k-points of its own for the field's response): 1.9 min on 16 vCPUs (AMD EPYC).", "r²SCAN DFPT Raman tensors and χ⁽²⁾ with their ground state (8 atoms, 4×4×4 k-mesh, 8×8×8 k-mesh for the density and further k-points of its own for the field's response): 9.8 min on 16 vCPUs (AMD EPYC).", "Together these used 3.9 vCPU-hours."]}}